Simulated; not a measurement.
{"material": "amorphous Zn₇₄Sn₁₄Mg₁₂ oxide", "family": "amorphous oxide semiconductors", "design": {"base": "Zn", "second": "Mg", "second_percent": 12, "third": "Sn", "third_percent": 14, "fourth": null, "fourth_percent": 0}, "nominal_atomic_percent": {"Mg": 5.61, "O": 53.27, "Sn": 6.54, "Zn": 34.58}, "method": "One cell of this glass, which learned potentials quenched from the melt and DFT then relaxed. One cell's values scatter about the glass's. Springs kept the hot anions from pairing. So fast a quench leaves more disorder than a real glass has, and the composition may really crystallise or unmix. VASP then calculated the cells in r²SCAN+rVV10 at one k-point, without spin. A cell counts as relaxed if no force is over 0.15 eV/Å. A learned potential proposes how the ions follow a strain or a field, and directions in which it slides are pinned. That can leave one cell's modulus a fifth too high. The moduli are Voigt's averages, an upper bound. Neighbours are counted within 1.32 times the cation's usual distance to its three nearest anions, and their means are over the cations. The mean bond length averages each kind of bond's median. The formation energy is from the elements' crystals and molecules, whose runs had their own cutoff and k-meshes, with no correction. The electrons' responses are plain r²SCAN's. ε∞ is from our DFT code, by perturbation theory on a 3×3×3 mesh, with the cells as VASP had relaxed them. The ions' part of κ is VASP's, with Born charges from a finite field at one k-point. The spectrum is VASP's, of independent electrons on a 3×3×3 mesh, with the empty bands raised by HSE06's shift. Tauc's line is fitted where α is 30,000 to 200,000 per cm, and no gap is given where it ends well below the cells' lowest transitions. The index is at 633 nm, from our DFT code's ε∞, with that spectrum's dispersion.", "check_against_measurements": {"summary": "Against measurements on dense films and bulk glasses of oxides and oxynitrides, this method's mean error, and its root-mean-square error in a change, were: density 1% low and 5% (45 cases); Young's modulus 18% low and 21% (29 cases); index 1% high and 3% (34 cases); dielectric constant κ 3% low and 37% (76 cases); Tauc gap 13% low and 23% (31 cases, and 1 with no value). Over amorphous materials of all sorts, they were 1% high and 2% for 50 bond lengths, and 1% high and 13% for 53 coordination numbers. No formation energy or thermal conductivity was compared. Those cases had ε∞ from VASP's finite field at one k-point, so the index and κ with our DFT code's ε∞ haven't been compared with measurements.", "properties": {"density": {"bar": "met", "least_change_taken_as_resolved": "12%"}, "Young's modulus": {"bar": "missed, with an error in a change of 21% (23% among films), against a bar of 11% and 64% for predicting no change", "least_change_taken_as_resolved": "26%"}, "refractive index": {"bar": "missed, with an error in a change of 4.1% among films, against a bar of 3.5% and 19% for predicting no change", "least_change_taken_as_resolved": "7%"}, "dielectric constant κ": {"bar": "missed, with an error in a change of 37% (45% among films), against a bar of 15% and 90% for predicting no change", "least_change_taken_as_resolved": "57%"}, "mean bond length": {"bar": "missed, with an error in a change of 2.7% among films, against a bar of 2% and 22% for predicting no change", "least_change_taken_as_resolved": "4%"}, "mean coordination number": {"bar": "missed, with an error in a change of 13% (15% among films), against a bar of 10% and 69% for predicting no change", "least_change_taken_as_resolved": "17%"}}}, "atoms_in_the_cell": {"Mg": 6, "O": 52, "Sn": 6, "Zn": 34}, "density_g_per_cm3": 5.616, "youngs_modulus_gpa": 117.971, "mean_coordination": 4.543, "mean_bond_length_angstrom": 2.017, "formation_energy_ev_per_atom": -1.763, "static_dielectric_constant": 12.933, "refractive_index": 2.095, "bulk_modulus_gpa": 122.278, "shear_modulus_gpa": 44.045, "electronic_dielectric_constant": 4.15, "hse06_gap_between_levels_at_gamma_ev": 2.492, "failures": [], "structure_from_the_learned_potential": {"cubic_cell_side_angstrom": 10.514, "positions_angstrom": {"Mg": [[1.565, 1.245, 2.11], [3.644, 8.185, 6.466], [4.513, 6.63, 4.003], [6.788, 2.081, 0.637], [6.975, 8.809, 3.294], [8.641, 5.365, 6.293]], "O": [[0.153, 9.284, 6.166], [6.824, 1.523, 7.264], [0.306, 10.211, 0.691], [2.922, 10.242, 2.066], [8.084, 0.15, 1.963], [8.94, 8.212, 1.051], [6.839, 7.814, 9.869], [3.914, 1.657, 8.771], [4.953, 4.655, 3.611], [4.872, 6.78, 6.027], [0.493, 3.048, 5.4], [5.417, 1.724, 2.079], [7.512, 9.073, 6.456], [1.32, 5.751, 3.145], [3.453, 4.148, 0.795], [4.795, 4.355, 7.513], [2.294, 6.962, 7.325], [6.337, 5.863, 1.237], [7.288, 4.375, 5.112], [5.967, 9.012, 1.627], [6.431, 0.481, 9.963], [4.627, 9.734, 7.198], [1.798, 1.665, 0.191], [8.693, 2.17, 10.279], [1.569, 9.379, 8.901], [10.271, 6.334, 5.464], [2.519, 2.646, 3.206], [3.833, 7.052, 2.083], [1.483, 6.759, 10.504], [4.372, 2.273, 5.61], [2.099, 0.74, 5.988], [5.961, 10.282, 4.149], [8.879, 3.793, 7.375], [8.376, 1.234, 4.828], [10.436, 2.634, 2.309], [1.486, 4.143, 8.565], [9.915, 7.159, 8.595], [2.805, 4.625, 5.585], [8.877, 8.617, 3.842], [6.512, 6.979, 3.852], [2.734, 8.049, 4.671], [6.38, 3.491, 9.793], [3.925, 8.932, 10.131], [9.215, 4.975, 10.41], [0.456, 0.314, 3.577], [0.7, 8.239, 2.735], [4.465, 6.316, 9.523], [8.763, 9.692, 9.173], [7.393, 6.436, 7.303], [10.256, 1.394, 8.145], [7.475, 3.255, 2.306], [8.847, 5.615, 2.647]], "Sn": [[10.046, 6.866, 3.533], [5.133, 7.528, 0.532], [7.514, 9.539, 0.274], [2.454, 2.649, 5.199], [6.929, 5.029, 3.155], [9.842, 9.681, 2.321]], "Zn": [[8.154, 6.463, 0.534], [7.811, 2.693, 6.053], [2.928, 5.047, 7.551], [8.107, 8.05, 8.173], [1.51, 9.697, 4.8], [10.455, 8.634, 9.892], [1.04, 3.968, 2.919], [4.738, 10.508, 2.564], [10.469, 1.393, 10.146], [2.632, 7.649, 9.203], [0.197, 3.125, 7.402], [7.025, 1.391, 3.323], [8.237, 0.973, 8.543], [5.148, 4.707, 0.003], [5.595, 6.094, 7.889], [1.858, 6.215, 5.125], [6.672, 7.458, 5.761], [5.085, 4.182, 5.571], [2.386, 10.266, 0.013], [2.606, 8.449, 2.624], [2.472, 5.804, 1.294], [8.205, 3.831, 9.166], [0.404, 7.586, 7.045], [2.72, 2.994, 9.748], [3.771, 0.934, 6.961], [0.32, 5.594, 9.472], [9.99, 1.965, 4.122], [8.958, 9.88, 5.475], [4.25, 3.209, 2.409], [5.512, 2.676, 8.24], [0.877, 0.016, 7.525], [6.161, 10.476, 6.1], [4.846, 10.329, 9.112], [9.122, 3.575, 1.285]]}}, "structure_relaxed_by_dft": {"cubic_cell_side_angstrom": 10.498, "positions_angstrom": {"Mg": [[1.563, 1.254, 2.113], [3.647, 8.173, 6.444], [4.504, 6.619, 3.985], [6.786, 2.082, 0.635], [6.964, 8.805, 3.29], [8.632, 5.359, 6.293]], "O": [[0.159, 9.271, 6.142], [6.806, 1.522, 7.251], [0.306, 10.182, 0.683], [2.91, 10.237, 2.077], [8.074, 0.151, 1.965], [8.919, 8.198, 1.052], [6.819, 7.814, 9.848], [3.901, 1.645, 8.769], [4.945, 4.653, 3.601], [4.861, 6.757, 6.008], [0.494, 3.064, 5.368], [5.407, 1.721, 2.052], [7.501, 9.059, 6.454], [1.324, 5.749, 3.149], [3.43, 4.139, 0.795], [4.792, 4.341, 7.513], [2.288, 6.953, 7.295], [6.325, 5.85, 1.227], [7.278, 4.379, 5.104], [5.959, 9.004, 1.626], [6.427, 0.489, 9.943], [4.621, 9.71, 7.192], [1.787, 1.654, 0.197], [8.675, 2.162, 10.266], [1.569, 9.357, 8.878], [10.248, 6.323, 5.464], [2.523, 2.635, 3.207], [3.83, 7.039, 2.077], [1.467, 6.763, 10.491], [4.383, 2.261, 5.598], [2.096, 0.746, 5.98], [5.95, 10.269, 4.143], [8.868, 3.786, 7.362], [8.356, 1.228, 4.829], [10.427, 2.63, 2.31], [1.486, 4.133, 8.551], [9.888, 7.137, 8.587], [2.817, 4.614, 5.576], [8.86, 8.599, 3.84], [6.501, 6.975, 3.837], [2.746, 8.049, 4.655], [6.369, 3.488, 9.785], [3.912, 8.921, 10.133], [9.205, 4.964, 10.39], [0.456, 0.316, 3.568], [0.699, 8.225, 2.734], [4.446, 6.312, 9.501], [8.757, 9.677, 9.161], [7.38, 6.424, 7.292], [10.232, 1.389, 8.124], [7.465, 3.244, 2.312], [8.832, 5.603, 2.629]], "Sn": [[10.03, 6.852, 3.53], [5.128, 7.515, 0.533], [7.504, 9.531, 0.272], [2.461, 2.645, 5.195], [6.917, 5.023, 3.147], [9.829, 9.665, 2.319]], "Zn": [[8.15, 6.446, 0.54], [7.793, 2.695, 6.042], [2.931, 5.04, 7.545], [8.087, 8.044, 8.161], [1.522, 9.688, 4.781], [10.444, 8.6, 9.884], [1.039, 3.957, 2.964], [4.734, 10.489, 2.544], [10.444, 1.384, 10.132], [2.639, 7.636, 9.185], [0.204, 3.116, 7.379], [7.008, 1.403, 3.315], [8.225, 0.968, 8.518], [5.126, 4.695, 0.002], [5.589, 6.081, 7.877], [1.858, 6.212, 5.138], [6.666, 7.448, 5.746], [5.079, 4.185, 5.565], [2.372, 10.242, 0.015], [2.599, 8.436, 2.601], [2.453, 5.795, 1.298], [8.192, 3.82, 9.151], [0.397, 7.587, 7.044], [2.715, 2.982, 9.742], [3.77, 0.932, 6.957], [0.325, 5.575, 9.448], [9.965, 1.956, 4.118], [8.944, 9.869, 5.47], [4.243, 3.204, 2.406], [5.504, 2.664, 8.236], [0.878, 0.017, 7.507], [6.15, 10.469, 6.09], [4.842, 10.307, 9.108], [9.117, 3.579, 1.291]]}}, "run_times": ["r²SCAN response to a field in our DFT code, 4 runs (98 to 101 atoms): 25 to 33 s each on one H100."]}